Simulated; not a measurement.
{"formula": "SrNi2RuGa4", "space_group": "R-3m", "property": "Bader charges", "method": {"name": "r²SCAN, with Bader's analysis of the density", "program": "our DFT code", "known_error": "In our tests on over 100 crystals, our DFT code's and VASP's mean charges of an element differed by 0.01 e in the median, and by about 0.3 e at most, in perchlorates, where our DFT code's match a calculation with all the electrons."}, "notes": ["Sites are numbered by element in the order of the structure's list, and are given only where an element's atoms differ by 0.05 e or more.", "A Bader charge is not an oxidation state: in a salt it's usually smaller, and in an alloy it also counts how the atoms share the space.", "Our own script averages the atoms' charges, and gives any maximum of the density on a bond between two like atoms of a non-metal or metalloid to those atoms.", "Electrons between the atoms, as in an electride, count as an atom's unless the density has a maximum there."], "values": {"mean_charges_e": {"Sr": 1.33, "Ni": -0.43, "Ru": -0.66, "Ga": 0.05}, "charges_of_unlike_sites_e": {"Ga1": 0.39, "Ga2": -0.3}, "mean_basin_volumes_Å3": {"Sr": 20.7, "Ni": 15.2, "Ru": 16.2, "Ga": 17.3}}, "structure": {"cell": {"a": 4.081, "c": 28.325}, "sites": [["Sr", "3a", 0, 0, 0], ["Ni", "6c", 0, 0, 0.2258], ["Ru", "3b", 0, 0, 0.5], ["Ga", "6c", 0, 0, 0.1325], ["Ga", "6c", 0, 0, 0.4101]], "relaxed_in": "r²SCAN", "starting_structure": "a calculated one from the Alexandria database"}, "ground_state": {"method": "r²SCAN", "program": "our DFT code", "energy_above_hull_meV_per_atom": 67, "magnetic_order": "none"}, "run_times": {"this_property": ["Our DFT code, r²SCAN single point with Bader charges (8 atoms, 722 k-points): 30 s on 4 vCPUs (AMD EPYC)."]}}